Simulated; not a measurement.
{"formula": "V2MoCo9", "space_group": "R3m", "property": "magnetocrystalline anisotropy and orbital moments", "method": {"name": "r²SCAN with spin–orbit coupling, in the projected form, by second variation, summed by tetrahedra, without the spins' canting", "program": "dft", "known_error": "On 20 ferromagnetic metals in our tests, given their measured structures and orders, it had the measured easy direction for 16 and the anisotropy constant within a factor of two for 10, but another order can reverse its sign. r²SCAN has no unique form for spins that can tilt. On 60 random magnets with small cells, in the DFT code but with smearing, older PAW data and coarser k-meshes, the spin–orbit part in its multicollinear form, which we trust less, differed from the projected form's by a median of 21%, and had the other sign for 6."}, "notes": ["The anisotropy is for 0 K, and includes the dipolar energy. We haven't tested the orbital moments against measurements.", "The remaining notes are on the crystal's structure and ground state.", "r²SCAN puts the magnetic metals Cr, Fe and Co too low in energy beside many of their compounds, so one that has been made can seem unstable, most of all where that element is among its competing phases.", "r²SCAN can give a metal moments that are too large, or that the real one lacks, and can choose the wrong order."], "structure": {"cell": {"a": 5.007, "c": 18.204}, "sites": [["V", "3a", 0, 0, 0], ["V", "3a", 0, 0, 0.2178], ["Mo", "3a", 0, 0, 0.4376], ["Co", "9b", 0.163, 0.837, 0.7739], ["Co", "9b", 0.1679, 0.8321, 0.5523], ["Co", "9b", 0.1709, 0.8291, 0.3287]], "relaxed_in": "r²SCAN", "starting_structure": "a calculated one from the Materials Project"}, "values": {"anisotropy_constant_MJ_per_m3": -0.12, "anisotropy_energy_meV_per_magnetic_atom": -0.0086, "easy_plane_at_right_angles_to": "c", "direction_is_clear_of_the_k_point_error": true, "field_that_turns_it_out_of_the_plane_T": 0.68, "spin_magnetisation_T": 0.42, "orbital_moments_μB": {"spins along c": {"V1": -0.013, "V2": -0.014, "Co1": 0.03, "Co2": 0.044, "Co3": 0.038}, "spins along a": {"V1": -0.013, "V2": -0.012, "Co1": 0.031, "Co2": 0.044, "Co3": 0.032}}}, "ground_state": {"method": "r²SCAN", "program": "dft", "energy_above_hull_meV_per_atom": 81, "magnetic_order": "ferrimagnetic"}, "notes_on_the_results": {"notes": ["In the calculated order, spins are opposed in all of the Co1–V1 pairs at 2.45 Å and in none of the Co1–Co1 pairs at 2.45 Å. An element's sites are numbered as they come in the structure. The real crystal's pattern can be another.", "Spin–orbit coupling is added to the collinear state by second variation. In r²SCAN the spin moments within atomic spheres are V1 −1.04, V2 −1.05, Mo −0.40, Co1 0.86, Co2 1.05, Co3 0.93 μB. The magnetic atoms are taken to be those of V1, V2, Co1, Co2 and Co3.", "The spins lie in the plane at right angles to c. Along c they cost 0.0086 meV per magnetic atom more, so K = −0.115 MJ/m³, to within about 0.044 from the k-points and how they are summed.", "In meV per magnetic atom, the energy along a less that along c is made of −0.0161 from spin–orbit coupling in second variation with smearing, +0.0065 from removing the smearing and +0.0010 from the dipolar fields between the atoms (without a sample's shape). Half the change in each element's spin–orbit energy is V −0.0016, Mo −0.0048, Co −0.0098. That splits what two elements cause together equally between them, and would add up to the first part if second order were exact.", "Orbital moments are means over a site's atoms, projected on orthogonalised (Löwdin) atomic orbitals, in second variation, and positive where parallel to the atom's spin.", "As a magnet it has no easy axis, and so no magnetic hardness.", "The dipolar part is summed over the spin density of the run without spin–orbit coupling. It leaves out each atom's field on itself, taking an atom to be all the points that lie nearest to it.", "In its projected form, r²SCAN sees the spin density only along the direction that is being tested, so a tilt of the spins away from that direction has no exchange field. Symmetry lets the spins cant when they lie along some of these directions. The projected form leaves out the energy of that canting, which can exceed the whole anisotropy, and reverse its sign.", "The finest k-mesh has 2,560 points. The directions' energies are summed on it by tetrahedra, which have no smearing but converge more slowly with the k-mesh. The density, the spin and orbital moments and the elements' shares have a Gaussian smearing of 0.1 eV. The PAW data and the cutoff, of 561 eV, are the defaults of the DFT code."]}, "run_times": {"this_property": ["r²SCAN single point (12 atoms, 320 k-points, spin-polarised): 49 s on 4 vCPUs (Intel Xeon).", "NumPy and SciPy, dipolar sum over the spin density: 6 s on 4 vCPUs (Intel Xeon).", "r²SCAN single point with force-theorem magnetic anisotropy, continued from the converged state (12 atoms, 320 k-points, 2,560-point k-mesh for the non-self-consistent bands, spin-polarised): 11 min on 4 vCPUs (Intel Xeon).", "Together these used 48 vCPU-minutes."]}}